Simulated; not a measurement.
{"formula": "ScMnNiP2", "space_group": "I-4m2", "property": "magnetic ground state among collinear orders", "method": {"name": "r²SCAN", "program": "dft", "known_error": "On metals of V to Ni other than oxides and halides in our tests, it told rightly whether a magnet has a net moment or is an antiferromagnet in 82 of 96, made strong magnets' net moments 14% too large on average, and gave moments to 13 of 22 that have no magnetic order. Its competing phases and elements may have used any of our builds. Put on one zero, their energies agreed within 0.13 meV per atom in nine of ten, but about one magnetic run in fifty ended in another state."}, "notes": ["The moments are spins alone, and a site's is that within a sphere whose radius is about 0.4 of its atom's shortest bond.", "Plain r²SCAN's moments in the antiferromagnetic metals that we tested were about right where the measured ones are large, but 1 to 2 μB too high where those are about 2 μB or less. Plain r²SCAN also gives moments, small or large, to many metals that have no magnetic order."], "caution": "Some of these results are doubtful; see the notes after them.", "values": {"magnetic_order": "antiferromagnetic", "kind_of_order_is_decided_in_this_method": true, "net_moment_μB_per_formula_unit": 0.0, "site_moments_μB": {"Mn": [2.68, -2.68], "Ni": [0.16, -0.16]}, "list_of_orders": [{"order": "parallel spins", "energy_meV_per_magnetic_atom": 0}, {"order": "the ground state's order (spins opposed in none of the Mn–Mn pairs at 3.76 Å and all at 5.46 Å)", "energy_meV_per_magnetic_atom": 6.2}, {"order": "spins opposed in 1/4 of the Mn–Mn pairs at 3.76 Å and 1/4 at 5.46 Å", "energy_meV_per_magnetic_atom": 24}, {"order": "spins opposed in half of the Mn–Mn pairs at 3.76 Å and half at 5.46 Å", "energy_meV_per_magnetic_atom": 42}, {"order": "spins opposed in all of the Mn–Mn pairs at 3.76 Å and half at 5.46 Å", "energy_meV_per_magnetic_atom": 53}]}, "structure": {"cell": {"a": 3.74, "c": 9.685}, "sites": [["Sc", "2a", 0, 0, 0], ["Mn", "2c", 0, 0.5, 0.25], ["Ni", "2d", 0, 0.5, 0.75], ["P", "4e", 0, 0, 0.3844]], "relaxed_in": "r²SCAN", "starting_structure": "a calculated one from the Alexandria database"}, "ground_state": {"method": "r²SCAN", "program": "dft", "energy_above_hull_meV_per_atom": 170}, "notes_on_the_results": {"notes": ["By their coarse meshes of k-points, the list's energies can be several meV off.", "Spins are parallel out to 5.29 Å, and opposed in all of the Mn–Mn pairs at 5.52 Å and in none at 7.48 Å. The spins form alternating (001) layers, 4.8 Å apart.", "This is the lowest state found from ten collinear starts. The list's distances and energies, per Mn, are from rougher runs with fewer k-points, on the structure relaxed from parallel spins. With the two compared states relaxed and with the full k-points, this state lies 7.8 meV per Mn below parallel spins. The list leaves out the state without moments, which lies at +166.", "This order ends lower than in the list, after a relaxation that strains the crystal by up to 1.6%."]}}